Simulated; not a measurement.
{"formula": "Na3YBi2S6", "space_group": "C2/m", "property": "Bader charges", "method": {"name": "r²SCAN, with Bader's analysis of the density", "program": "our DFT code", "known_error": "In our tests on over 100 crystals, our DFT code's and VASP's mean charges of an element differed by 0.01 e in the median, and by about 0.3 e at most, in perchlorates, where our DFT code's match a calculation with all the electrons."}, "notes": ["A Bader charge is not an oxidation state: in a salt it's usually smaller, and in an alloy it also counts how the atoms share the space.", "Our own script averages the atoms' charges, and gives any maximum of the density on a bond between two like atoms of a non-metal or metalloid to those atoms.", "The values leave out spin–orbit coupling.", "The remaining notes are on the crystal's structure and ground state.", "Without spin–orbit coupling, the gap in r²SCAN of a compound of Pb, Bi or Po can be far wider than the real one, as it is in PbTe and Bi₂Te₃.", "With spin–orbit coupling a gap in r²SCAN is usually too narrow, so it needn't be nearer the real one than the gap without."], "structure": {"cell": {"a": 6.983, "b": 12.095, "c": 7.074, "beta": 109.23}, "sites": [["Na", "2a", 0, 0, 0], ["Na", "4g", 0, 0.3293, 0], ["Y", "2d", 0, 0.5, 0.5], ["Bi", "4h", 0, 0.1662, 0.5], ["S", "4i", 0.2521, 0, 0.7347], ["S", "8j", 0.2412, 0.337, 0.7344]], "relaxed_in": "r²SCAN", "starting_structure": "a calculated one from the Alexandria database"}, "values": {"mean_charges_e": {"Na": 0.87, "Y": 2.04, "Bi": 1.39, "S": -1.24}, "mean_basin_volumes_Å3": {"Na": 9.5, "Y": 14.6, "Bi": 21.5, "S": 32.7}}, "ground_state": {"method": "r²SCAN", "program": "our DFT code", "energy_above_hull_meV_per_atom": 0, "magnetic_order": "none"}, "run_times": {"this_property": ["Our DFT code, r²SCAN single point with Bader charges (12 atoms, 135 k-points): 22 s on 4 vCPUs (Intel Xeon)."]}}